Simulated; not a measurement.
{"formula": "Ba3Sb4", "space_group": "Fdd2", "property": "spin–orbit splittings at the band edges", "method": {"name": "r²SCAN with spin–orbit coupling", "program": "dft", "known_error": "In our tests on 11 semiconductors with no atom heavier than tellurium, r²SCAN's split-off energies were typically 5% under the measured ones (in Carrier and Wei, arXiv:cond-mat/0403409), while its gaps are usually too narrow, and its spin splittings have had only one test against measurement (Sakano et al., arXiv:1205.3005)."}, "notes": ["The bands, and so the gap, were made self-consistent with spin–orbit coupling, with no atom moved.", "Coordinates of k are in the reciprocal axes of the conventional cell.", "The remaining notes are on the crystal's structure and ground state.", "Without spin–orbit coupling, a narrow gap in r²SCAN+rVV10 of a compound of Sb, Te, Hg or Tl can be too wide as well as too narrow."], "values": {"r²SCAN_gap_without_the_coupling_eV": 0.6, "r²SCAN_gap_with_the_coupling_eV": 0.51, "valence_top_at": "near k = (0.19, 0.98, 0.35)", "conduction_bottom_at": "near k = (0, 0.04, 0)", "valence_spin_splitting_meV": 140, "conduction_spin_splitting_meV": 8, "conduction_spin_splitting_coefficient_α_eV_Å": 0.31}, "structure": {"cell": {"a": 16.561, "b": 20.052, "c": 6.666}, "sites": [["Ba", "8a", 0, 0, 0], ["Ba", "16b", 0.0033, 0.1664, 0.47], ["Sb", "16b", 0.0837, 0.3311, 0.4737], ["Sb", "16b", 0.0881, 0.496, 0.0035]], "relaxed_in": "r²SCAN+rVV10", "starting_structure": "a calculated one, made by putting other elements into a structure from the Materials Project or the Crystallography Open Database and relaxing it with the learned potential PET-OMat"}, "ground_state": {"method": "r²SCAN+rVV10", "program": "dft", "energy_above_hull_meV_per_atom": 0, "magnetic_order": "none"}, "notes_on_the_results": {"notes": ["Without the coupling, neither edge is a threefold level that lies clear of the other bands, so no split-off energy is given.", "Spins at the valence edge: the band's two branches lie 142 meV apart, with their spins along [0 1 0]. The edge is a valley away from the k-points at which time reversal makes them meet, so it has no linear coefficient. Of such points the band comes nearest to the edge at Γ, 107 meV lower, near which its branches part by 2αk, with α of 0.30 eV Å along [0 1 0] and next to nothing across it.", "Spins at the conduction edge: the band's two branches lie 8.0 meV apart. The edge lies 0.013 Å⁻¹ from Γ, where time reversal makes them meet, and 2.1 meV lower than the band there. Near Γ they part by 2αk, with a linear coefficient α of 0.31 eV Å along [0 1 0] and next to nothing across it. The spins keep mostly to one axis, along [1 0 0]. Their component along it makes up 100% of their squared length, with each direction of k weighted by its splitting squared. Rashba's pattern makes up 43% of the spins' squared length, with the same weights."]}, "run_times": {"this_property": ["r²SCAN single point, 2 runs (14 atoms): 31 s (24 k-points) and 77 s (81 k-points) on 4 vCPUs (AMD EPYC).", "r²SCAN single point with band energies, 2 runs (14 atoms, 48 k-points): 21 s (bands at 21 k-points) and 28 s (bands at 60 k-points) on 16 vCPUs (AMD EPYC).", "r²SCAN+SOC single point with band energies (14 atoms, 32 k-points, with a search for the band edges over many further k-points): 1.8 min on 16 vCPUs (AMD EPYC).", "Together these used 50 vCPU-minutes."]}}